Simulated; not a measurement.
{"formula": "Ru2Ge3", "space_group": "P-4c2", "property": "relaxed structure and ground state", "method": {"name": "PBEsol", "program": "dft", "in_general": "The crystal is relaxed with density functional theory in a plane-wave PAW code, using PBEsol, a GGA functional, with spin. DFT starts from a learned potential's guess (PET-MAD or PET-OMat) where that lies near the starting structure, and from the starting structure too where the guess goes far. A few collinear magnetic orders are tried wherever a moment survives, and the relaxation keeps the starting symmetry unless such an order lowers it. All this is at 0 K, for perfectly ordered crystals, without zero-point energy, spin–orbit coupling, a Hubbard U or long-range dispersion forces."}, "values": {"volume_Å3_per_atom": 15.05, "density_g_per_cm3": 9.27, "formation_energy_eV_per_atom": -0.387, "band_gap_eV": 0.34, "least_direct_gap_eV": 0.34, "magnetic_order": "none"}, "structure": {"cell": {"a": 5.711, "c": 9.228}, "sites": [["Ru", "2a", 0, 0, 0.25], ["Ru", "2d", 0.5, 0.5, 0], ["Ru", "4i", 0, 0.5, 0.1247], ["Ge", "4e", 0.3273, 0.3273, 0.25], ["Ge", "8j", 0.1504, 0.2825, 0.9147]], "relaxed_in": "PBEsol", "starting_structure": "a calculated one from the Materials Project", "before_relaxation": {"space_group": "P-4c2", "cell": {"a": 5.739, "c": 9.28}, "sites": [["Ru", "2a", 0, 0, 0.25], ["Ru", "2d", 0.5, 0.5, 0], ["Ru", "4i", 0, 0.5, 0.1235], ["Ge", "4e", 0.3267, 0.3267, 0.25], ["Ge", "8j", 0.1515, 0.2824, 0.9144]]}}, "notes_on_the_results": {"notes": ["Relaxed Ru₂Ge₃: space group P-4c2, 20 atoms in the primitive cell, 15.05 Å³ per atom, 9.27 g/cm³", "Neighbours: Ru1 has 6 Ge (4 at 2.38 and 2 at 2.64 Å) and 4 Ru at 3.08 Å. Ru2 has 8 Ge (4 at 2.48 and 4 at 2.70 Å) and 4 Ru at 3.08 Å. Ru3 has 8 Ge (6 at 2.41 to 2.59 and 2 at 3.07 Å) and 4 Ru at 3.08 Å. Ge1 has 5 Ru (2 at 2.41, 1 at 2.64 and 2 at 2.70 Å) and 3 Ge (1 at 2.79 and 2 at 2.88 Å). Ge2 has 5 Ru (4 at 2.38 to 2.59 and 1 at 3.07 Å) and 4 Ge (1 at 2.88, 1 at 3.02 and 2 at 3.03 Å).", "Formation energy: −0.387 eV per atom, from hcp Ru (space group P6_3/mmc) and Ge (space group Fd-3m).", "Magnetism: no moments survive from a start with parallel spins.", "Band gap (PBEsol): 0.34 eV, direct, at Γ."]}, "run_times": {"this_calculation": ["PBEsol single point, 4 runs (20 atoms): from 8 s (36 k-points, light settings) to 24 s (36 k-points, spin-polarised) on 4 vCPUs (AMD EPYC), summing to 63 s.", "PBEsol relaxation (20 atoms, 75 k-points, 5 steps): 23 s on 4 vCPUs (AMD EPYC).", "PBEsol single point with band energies (20 atoms, 72 k-points, bands at 63 k-points): 65 s on 16 vCPUs (Intel Xeon).", "PBEsol single point with band energies, 2 runs (20 atoms, 72 k-points): 14 s (bands at 5 k-points) and 18 s (bands at 13 k-points) on 4 vCPUs (AMD EPYC).", "Together these used 25 vCPU-minutes."]}}